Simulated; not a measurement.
{"formula": "Tl3CeY2Te6", "space_group": "C2/m", "property": "Bader charges", "method": {"name": "r²SCAN+rVV10, with Bader's analysis of the density", "program": "our DFT code", "known_error": "In our tests on over 100 crystals, our DFT code's and VASP's mean charges of an element differed by 0.01 e in the median, and by about 0.3 e at most, in perchlorates, where our DFT code's match a calculation with all the electrons."}, "notes": ["A Bader charge is not an oxidation state: in a salt it's usually smaller, and in an alloy it also counts how the atoms share the space.", "Our own script averages the atoms' charges, and gives any maximum of the density on a bond between two like atoms of a non-metal or metalloid to those atoms.", "The values leave out spin–orbit coupling.", "The remaining notes are on the crystal's structure and ground state.", "r²SCAN leaves the 4f electron of trivalent Ce at the Fermi level, which can make an insulator a metal. A partly filled 4f shell has several states in r²SCAN, and a calculation can end in one that is up to 0.1 eV per atom above the lowest.", "r²SCAN+rVV10 can choose the wrong magnetic order, or give one to a crystal that really has none."], "caution": "The crystal's structure or ground state is in some doubt; see the notes after the results.", "values": {"mean_charges_e": {"Tl": 0.5, "Ce": 1.68, "Y": 1.86, "Te": -1.15}, "mean_basin_volumes_Å3": {"Tl": 32.2, "Ce": 22.8, "Y": 16.7, "Te": 44.5}}, "structure": {"cell": {"a": 7.75, "b": 13.418, "c": 8.473, "beta": 107.75}, "sites": [["Tl", "2a", 0, 0, 0], ["Tl", "4g", 0, 0.3362, 0], ["Ce", "2d", 0, 0.5, 0.5], ["Y", "4h", 0, 0.1671, 0.5], ["Te", "4i", 0.2296, 0, 0.7163], ["Te", "8j", 0.2443, 0.3289, 0.7193]], "relaxed_in": "r²SCAN+rVV10", "starting_structure": "a calculated one from the Alexandria database"}, "ground_state": {"method": "r²SCAN+rVV10", "program": "our DFT code", "energy_above_hull_meV_per_atom": 2, "magnetic_order": "antiferromagnetic", "kind_of_order_is_decided_in_this_method": false}, "notes_on_the_results": {"notes": ["The remaining notes are on the crystal's structure and ground state.", "The magnetic order is undecided, since the states that were compared may fill their orbitals differently.", "Beside the open 4f shell of trivalent Ce, the gap in r²SCAN+rVV10 usually opens at the 4f levels, and one of this size was typically a third of HSE06's in our tests."]}, "run_times": {"this_property": ["Our DFT code, r²SCAN+rVV10 single point with Bader charges (24 atoms, 50 k-points, spin-polarised): 7.2 min on 16 vCPUs (Intel Xeon)."]}}